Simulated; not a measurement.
{"formula": "Sr2NiSn8", "space_group": "P4/mmm", "property": "optical response and colour of a metal", "method": {"name": "r²SCAN", "program": "dft", "known_error": "In our tests on 21 metals, its reflectance near 633 nm missed the measured one by 4 percentage points in the median, but by 19 to 28 in copper, TiN and AuAl₂, and in an earlier test by 38 in VN."}, "notes": ["The spectrum is that of independent particles, without local fields or spin–orbit coupling. The free electrons' damping isn't calculated, but taken as 0.1 eV. The transitions between bands are smeared by 0.1 eV, and their lifetimes, which would smooth peaks and dips, are left out.", "A reflectance is a flat surface's at normal incidence, and the colour is that of its mirror reflection in daylight. They and ε are means over polarisations. The film is free-standing and has that mean ε, and the sunlight is AM1.5G. The sphere is far smaller than the wavelength, and a value for a range is a mean over photon energy.", "The lowest plasmon is taken as the first energy at which ε₁ rises through zero with an ε₂ under 2, or under 5 if that zero is sharp. The strongest peak of energy loss can lie far higher. Over 8 eV ε₁ often grazes zero, so the plasmon can be many eV wide, and another zero could have counted. Its energy hasn't been tested against measurement.", "The remaining notes are on the crystal's structure and ground state.", "r²SCAN puts grey tin, the reference for Sn, about 0.1 eV per atom too far below white tin, the metal (against the real difference in Mehl et al., arXiv:2010.07168). So a metal's formation energy can be about 0.1 eV too high for each Sn atom, as our fit to measured intermetallics also finds, with a wide scatter. That changes its energy above the hull only where elemental Sn is a competing phase."], "structure": {"cell": {"a": 4.752, "c": 12.717}, "sites": [["Sr", "2g", 0, 0, 0.3057], ["Ni", "1a", 0, 0, 0], ["Sn", "2e", 0, 0.5, 0.5], ["Sn", "2h", 0.5, 0.5, 0.31], ["Sn", "4i", 0, 0.5, 0.1157]], "relaxed_in": "r²SCAN", "starting_structure": "a calculated one from the Alexandria database"}, "values": {"unscreened_plasma_energy_of_free_electrons_eV": 4.11, "least_unscreened_plasma_energy_over_polarisations_eV": 4.03, "polarisation_of_plasmon_and_onset": "none, as they are those of the mean ε", "lowest_plasmon_eV": 13.15, "interband_onset_eV": null, "reflectance_percent": {"450 nm": 72, "550 nm": 76, "633 nm": 76, "650 nm": 76}, "permittivity_at_633_nm": {"ε1": -23, "ε2": 23}, "interband_ε2": {"0.5 eV": 162, "0.75 eV": 103, "1 eV": 81, "1.25 eV": 57, "1.5 eV": 37, "2 eV": 22, "3 eV": 9.4, "5 eV": 4.5}, "plasmonic_quality_−ε1/ε2_at_633_nm": 0.98, "colour_CIELAB": {"L*": 90, "a*": 0, "b*": 3, "C*": 3}, "sunlight_absorbed_by_an_opaque_piece_percent": 23, "daylight_through_a_10_nm_film_percent": 19, "width_of_hyperbolic_range_eV": 0.0, "absorption_of_a_small_sphere_in_water_um2_per_um3": {"400 to 700 nm": 12, "700 to 1350 nm": 2.2}, "mean_interband_ε2_from_800_to_2500_nm": 82}, "ground_state": {"method": "r²SCAN", "program": "dft", "energy_above_hull_meV_per_atom": 115, "magnetic_order": "none"}, "notes_on_the_results": {"notes": ["The free electrons' plasma energy is 4.11 eV (4.1 across c and 4.0 along c). With the transitions between bands, the lowest plasmon lies at 13.15 eV, where the mean ε₁ rises through zero and ε₂, with the free electrons' part, is 0.29.", "The mean ε₂ of the transitions between bands is already over 1 at 0.3 eV, the lowest energy that is looked at, so no onset is given. A clear window, in which it stays under 1 just above the plasmon, is looked for only where the plasmon lies under 5 eV.", "At 633 nm, depending on the polarisation, it reflects 74% across c and 80% along c, a contrast of 6 points.", "The absorption of a small sphere of it in water has no strong, clear peak between 0.5 and 5 eV, but rises to 117 μm² per μm³ by 5 eV. The sphere's plasmon needs ε₁ near −3.5 and a small ε₂.", "From 0.48 eV to 0.93 eV, ε₁ is negative for one polarisation and positive for another. But to count as hyperbolic it has to be larger in size than ε₂ in both, and no such range is 0.05 eV wide. Within that stretch it comes nearest at 0.80 eV, where ε is −67 + 96i across c and 16 + 108i along c."]}, "run_times": {"this_property": ["r²SCAN single point with independent-particle optics (11 atoms, 200 k-points, 170 bands, k·p interpolation between the k-points): 3.9 min on 4 vCPUs (Intel Xeon)."]}}